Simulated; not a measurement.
{"what": "Modifying a surface, as before an etch: O replaced by 2 F, on bare tetragonal SrTiO₃(001), SrO-ended", "coverage": "3 exchanges in the cell, which is 2.5 per nm², or 3/4 for each (1×1) cell of the unreconstructed face (a tetragonal cell, with twice the cubic one's area)", "series": "The coverage changes, through 1, 3, 6, 9 and 12 in the cell.", "method": "Plane-wave PAW DFT in our DFT code, with a smooth cutoff centred on 570 eV, a Γ-centred 2×2 mesh, a dipole correction, and Gaussian smearing of 0.02 eV, extrapolated to zero. Slabs and gases were relaxed in r²SCAN+rVV10. RPBE, rev-vdW-DF2 and HSE06 are single points on the r²SCAN+rVV10 structures and lattice, and of those only rev-vdW-DF2 has dispersion. The cell keeps the untreated lattice, so a modified layer can be strained. Energies have no zero-point, thermal or spin–orbit terms, and none is a barrier. Each slab's energy had a search for lower electronic states, spin-polarised ones included (a lighter one in HSE06). Each gas is the lowest of a few shapes, in each functional's own lowest spin, which needn't be the measured ground state.", "starting_surface": "Sr₂₄Ti₁₆O₅₆, over 121.1 Å². The slab was cut from the bulk crystal, with 5 planes, of which the lowest 2 are held. Its back is bare and relaxed. This slab is the plain cut of the crystal's low-temperature form, and leaves out any reconstruction of the real face.", "search": "Basin hopping with short anneals, on the learned potentials PET-MAD-XS and PET-MAD-S (1.6), which have no spin, tried 5,520 structures, with the added atoms on the surface, in its bonds and beneath it. The lowest structures at a lower coverage (repeated at other sites) and with other added elements were also tried here, first on a learned potential. The surface's own atoms could move, but none was added or lost beyond the exchange, which fixes only the net composition. A structure didn't count if a molecule had come off, if two like added atoms had bonded, if one lay among the held atoms, or if it stood over 6 Å above the starting top. DFT calculated 16 of them and relaxed 15, with PET-MAD-S choosing the optimiser's steps. The lowest in this cell needn't be the real surface's form, nor one that it can reach.", "known_errors": "This surface's values haven't been checked against measurements. On elemental metals, r²SCAN+rVV10 overbound 14 measured adatoms by a mean 12% of their bonds (0.41 eV), and RPBE erred by 5%. Against nine measured enthalpies of reactions among main-group gases, the bare electronic energies were off by a mean 2% (0.16 eV) in r²SCAN+rVV10, 8% in RPBE, 5% in rev-vdW-DF2 and 2% in HSE06. Against four of tungsten's fluorides, which also lack spin–orbit coupling, r²SCAN+rVV10 overbound by a mean 7% (0.9 eV). Removal energies haven't been checked against measurements, and aren't etch rates. They can jump by several eV between coverages, with how well the hole heals. Of about 1,600 whose remaining atoms another calculation also reached, a fifth were over 10% lower with the rest in its lowest known form. RPBE's removal energies can be far below the others'. In one test each on Si, TiN and HfO₂, relaxing the slabs in RPBE at its own volume raised them by 1, 5 and 19% (up to 0.65 eV), which closed under a fifth of that difference. A second search, twice as hard and from another seed, ended over 0.05 eV a cell above or below the first in 3 of 78 plain overlayers, and in 33 of 76 rebuilt layers. Those 33 differed by a median 3% of the mean reaction energy (0.04 eV), and four by over 10%. On the same structures and one k-point, VASP differed from our DFT code by a mean 0.7% in both 173 reaction energies (0.01 eV) and 100 removal energies (0.03 eV).", "lowest_structure_in_r²SCAN+rVV10": "The added atoms lie on the surface, and break none of its back bonds.", "reaction_energies_eV (negative is downhill)": [{"reaction": "O(surface) + 2 HF(g) → 2 F(surface) + H₂O(g)", "mean_from_the_starting_surface": {"r²SCAN+rVV10": -2.64, "RPBE": -2.46, "rev-vdW-DF2": -2.47, "HSE06": -2.51}, "methods_on_its_sign": "they agree", "mean_from_1_to_3_in_the_cell": {"r²SCAN+rVV10": -2.59, "RPBE": -2.39, "rev-vdW-DF2": -2.41, "HSE06": -2.46}}, {"reaction": "O(surface) + F₂(g) → 2 F(surface) + 1/2 O₂(g)", "mean_from_the_starting_surface": {"r²SCAN+rVV10": -5.78, "RPBE": -5.49, "rev-vdW-DF2": -5.46, "HSE06": -5.71}, "methods_on_its_sign": "they agree"}], "taking_off_an_atom": {"about": "The energy to take one atom of the surface into the gas, alone or with ligands from within 5 Å. PET-MAD-S ranked up to 12 unlike atoms that have enough within that reach, mostly with only their own and the nearest others, and DFT relaxed what the easiest of those left behind. That had no further search, so each value is an upper bound on its reaction's energy in this cell. A lone atom was taken from a modified site. Bonds and moves are net changes, since a like atom can drop into the hole. Only these products were tried.", "from_this_surface": [{"leaves_as": "SrF₂(g)", "its_unpaired_electrons_in_r²SCAN+rVV10": 0, "energy_eV": {"r²SCAN+rVV10": 4.15, "RPBE": 2.7, "rev-vdW-DF2": 3.72, "HSE06": 3.39}, "methods_on_the_sign": "they agree", "bonds_cut": {"Sr–O": 2, "Sr–F": 2, "Ti–F": 1}, "net_bonds_gained_by_the_rest": {"Ti–F": 1}, "its_ligands": "It had 2 of its 2 ligands already.", "atoms_tried": 8, "largest_move_of_the_rest_Å": 2.05}, {"leaves_as": "TiF₄(g)", "its_unpaired_electrons_in_r²SCAN+rVV10": 0, "energy_eV": {"r²SCAN+rVV10": 9.04, "RPBE": 6.28, "rev-vdW-DF2": 8.11, "HSE06": 7.79}, "methods_on_the_sign": "they agree", "bonds_cut": {"Ti–O": 5, "Ti–F": 1, "Sr–F": 9}, "net_bonds_gained_by_the_rest": {"Sr–O": 2, "Sr–F": 1}, "its_ligands": "It had 1 of its 4 ligands, and took 3 from other atoms.", "atoms_tried": 1, "largest_move_of_the_rest_Å": 1.9}]}, "the_modified_layer": {"about": "All in r²SCAN+rVV10, as means over each group. For the surface's own atoms, two numbers are the values before and after the modification. Bonds are judged by distance. A back bond joins two of the starting surface's atoms, other than H and terminal groups, and counts as broken once it's 25% longer or another atom has gone into it. ICOHP (more negative for a stronger covalent bond, and not a bond energy) and the bond order ICOBI come from our DFT code's own, still provisional projection, and compare only between bonds of the same elements. Bader's charges are left out where their basins are in doubt. Löwdin's depend on the projection, and show only trends.", "added_atoms": [{"atoms": "3 F, bonded to 2 Sr", "height_over_those_Å": 1.45, "Bader_charge_e": -0.85, "Löwdin_charge_e": -0.81, "F–Sr": {"length_Å": 2.346, "ICOHP_eV": -1.27, "ICOBI": 0.15}}, {"atoms": "2 F, bonded to 2 Sr and 1 Ti", "height_over_those_Å": 0.72, "Bader_charge_e": -0.84, "Löwdin_charge_e": -0.7, "F–Ti": {"length_Å": 2.149, "ICOHP_eV": -2.33, "ICOBI": 0.26}, "F–Sr": {"length_Å": 2.596, "range_Å": [2.54, 2.68], "ICOHP_eV": -0.67, "ICOBI": 0.07}}, {"atoms": "1 F, bonded to 3 Sr and 1 Ti", "height_over_those_Å": 0.62, "Bader_charge_e": -0.85, "Löwdin_charge_e": -0.7, "F–Ti": {"length_Å": 2.16, "ICOHP_eV": -2.25, "ICOBI": 0.24}, "F–Sr": {"length_Å": 2.662, "range_Å": [2.49, 2.81], "ICOHP_eV": -0.58, "ICOBI": 0.06}}], "lowest_and_highest_added_atom_over_the_starting_top_Å": [0.07, 1.6], "mean_distance_to_the_nearest_like_added_atom_Å": {"F": 2.94}, "the_surface's_atoms": [{"atoms": "2 Sr, bonded to 1 F of the added atoms", "rise_Å": 0.1, "Bader_charge_e": [1.61, 1.64], "change_of_Löwdin_charge_e": 0.03, "back_bonds_an_atom": {"before": 7.0, "kept": 6.0, "lost_in_the_exchange": 1.0, "new": {"O": 0.5}}, "kept_back_bonds": {"to": "O", "length_Å": [2.668, 2.672], "ICOHP_eV": [-0.62, -0.62], "ICOBI": [0.087, 0.082]}}, {"atoms": "4 Sr, bonded to 2 F of the added atoms", "rise_Å": 0.25, "Bader_charge_e": [1.61, 1.66], "change_of_Löwdin_charge_e": 0.03, "back_bonds_an_atom": {"before": 6.8, "kept": 5.8, "lost_in_the_exchange": 1.0}, "kept_back_bonds": {"to": "O", "length_Å": [2.664, 2.785], "ICOHP_eV": [-0.62, -0.49], "ICOBI": [0.086, 0.064]}}, {"atoms": "1 Sr, bonded to 3 F of the added atoms", "rise_Å": 0.22, "Bader_charge_e": [1.61, 1.67], "change_of_Löwdin_charge_e": 0.04, "back_bonds_an_atom": {"before": 6.0, "kept": 5.0, "lost_in_the_exchange": 1.0}, "kept_back_bonds": {"to": "O", "length_Å": [2.65, 2.695], "ICOHP_eV": [-0.6, -0.6], "ICOBI": [0.082, 0.077]}}, {"atoms": "3 Ti, bonded to 1 F of the added atoms", "rise_Å": -0.11, "Bader_charge_e": [2.32, 2.32], "change_of_Löwdin_charge_e": 0.03, "back_bonds_an_atom": {"before": 6.0, "kept": 5.0, "lost_in_the_exchange": 1.0}, "kept_back_bonds": {"to": "O", "length_Å": [1.957, 1.922], "ICOHP_eV": [-4.44, -4.96], "ICOBI": [0.62, 0.741]}}], "broken_back_bonds_in_the_cell": 0}, "levels_eV": {"about": "The edges are the highest filled and lowest empty levels on the mesh, from the vacuum over the top face. The whole slab's are often states of its untreated back, so the upper half's take only levels with a third or more of their weight above about the starting slab's middle, and can jump by 1 eV or more as a level crosses that share. They are a thin slab's, which may be surface states, and aren't the bulk's ionisation energy or electron affinity.", "edges": {"r²SCAN+rVV10": {"before": {"whole_slab": [-4.13, -1.73], "upper_half": [-4.13, -1.73]}, "after": {"whole_slab": [-5.89, -3.6], "upper_half": [-5.89, -3.32]}}, "HSE06": {"before": {"whole_slab": [-4.77, -1.25], "upper_half": [-4.77, -1.25]}, "after": {"whole_slab": [-6.61, -3.19], "upper_half": [-6.61, -2.9]}}}, "rise_of_the_vacuum_level_over_the_held_atoms'_potential": {"r²SCAN+rVV10": 1.9, "RPBE": 1.84, "rev-vdW-DF2": 1.81, "HSE06": 1.98}}, "other_structures": {"others_that_r²SCAN+rVV10_relaxed_to_within_0.01_to_0.2_eV_a_cell": 8, "some_with_other_sites_or_bonds (which needn't be the next lowest)": [{"r²SCAN+rVV10_energy_above_this_one_eV_a_cell": 0.11, "added_atoms": "3 F bonded to 2 Sr; 1 F bonded to 2 Sr and 1 Ti; 1 F bonded to 3 Sr and 1 Ti; 1 F bonded to 4 Sr and 1 Ti. Broken bonds of the surface's own: 1."}]}, "structure": {"about": "Relaxed in r²SCAN+rVV10, in Cartesian Å, and without its 40 deepest atoms.", "cell": [[11.005, 0.0, 0.0], [0.0, 11.005, 0.0], [0.0, 0.0, 27.0]], "added": ["F 6.91 1.35 11.43", "F 1.50 4.05 11.32", "F 1.30 9.56 11.24", "F 10.67 0.29 9.94", "F 3.13 2.48 9.91", "F 3.08 8.05 9.90"], "others": ["Sr 0.00 2.88 9.92", "Sr 8.13 0.06 9.92", "Sr 5.67 2.60 9.89", "Sr 2.72 10.84 9.86", "Sr 2.72 5.39 9.85", "Sr 10.95 8.26 9.83", "O 8.24 8.24 9.83", "O 5.47 5.55 9.82", "O 10.74 5.63 9.78", "O 5.31 10.82 9.76", "O 8.45 2.95 9.75", "Sr 8.23 5.51 9.66", "Sr 5.56 8.20 9.64", "O 1.29 9.55 8.14", "O 1.48 1.28 8.11", "O 1.32 4.02 8.09", "O 6.96 1.29 8.02", "O 1.47 6.81 8.02", "Ti 10.98 5.52 7.98", "Ti 5.49 5.45 7.96", "Ti 5.48 10.98 7.95", "Ti 8.27 8.27 7.95", "Ti 8.30 2.76 7.95", "O 9.58 9.75 7.94", "O 3.99 4.19 7.93", "O 6.79 4.05 7.90", "O 6.94 6.81 7.86", "O 6.79 9.55 7.86", "O 3.99 9.67 7.82", "Ti 2.77 2.70 7.82", "Ti 10.99 0.03 7.81", "O 4.19 6.97 7.78", "O 9.74 1.48 7.78", "O 9.69 7.00 7.77", "Ti 2.76 8.22 7.77", "O 4.22 1.46 7.77", "O 9.56 4.25 7.72", "O 0.11 10.98 5.98", "Sr 8.18 0.01 5.97", "O 2.65 2.74 5.97", "Sr 2.76 5.49 5.96", "Sr 5.59 2.76 5.95", "Sr 10.94 2.85 5.95", "O 2.62 8.27 5.94", "Sr 8.22 5.52 5.94", "Sr 5.58 8.24 5.94", "Sr 2.82 11.00 5.94", "Sr 10.94 8.20 5.93", "O 0.11 5.52 5.91", "O 5.49 5.46 5.90", "O 8.25 8.30 5.90", "O 5.52 10.99 5.89", "O 8.20 2.73 5.89"]}, "run_times": ["r²SCAN+rVV10 relaxation of the starting surface in our DFT code, with other functionals' single points (96 atoms): 449 s on 16 vCPUs (AMD EPYC).", "r²SCAN+rVV10 relaxations of a gas in our DFT code, with other functionals' single points, 6 runs (2 to 5 atoms): 143 to 1,851 s each on 8 vCPUs (AMD EPYC, Intel Xeon).", "relaxations with the treatment undone, on the learned potential PET-MAD-S (1.6): 177 s on 16 vCPUs (AMD EPYC).", "HSE06 single points in our DFT code, from r²SCAN+rVV10's states (96 atoms): 1,074 s on 32 vCPUs (Intel Xeon).", "basin hopping on the learned potentials PET-MAD-XS and PET-MAD-S (1.6), 2 runs (99 atoms): 1,151 to 1,513 s each on 16 vCPUs (AMD EPYC).", "r²SCAN+rVV10 relaxations of a coverage's candidates in our DFT code, with other functionals' single points (99 atoms): 2,511 s on 16 vCPUs (Intel Xeon).", "relaxations with a learned potential, and not DFT, 4 runs (99 atoms): 1 to 2 s each on one shared H100.", "r²SCAN+rVV10 relaxations of the surfaces that products leave behind, in our DFT code, with other functionals' single points (94 atoms): 1,896 s on 16 vCPUs (AMD EPYC).", "HSE06 single points in our DFT code, from r²SCAN+rVV10's states (99 atoms): 96 s on one H100."]}